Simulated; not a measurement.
{"formula": "La4Zn3Ge", "space_group": "P4/mmm", "property": "plasma frequency and Fermi velocity", "method": {"name": "r²SCAN", "program": "The DFT code and BoltzTraP2 26.3.1", "known_error": "In our tests on 28 metals, its plasma frequencies missed the measured ones by 13% in the median and were mostly too high, most of all in the magnets Fe and FeSn, at 1.7 and 2.6 times the measured."}, "notes": ["BoltzTraP2 interpolated the bands from 637 irreducible k-points. The sums over the Fermi surface are at 300 K, without spin–orbit coupling. The plasma frequency is Drude's, unscreened. All electrons are taken to have one mean free path λ, which isn't calculated. Correlations that make electrons heavier are left out."], "values": {"plasma_frequency_eV": 2.59, "rms_fermi_velocity_1e5_m_per_s": 2.71, "resistivity_times_mean_free_path_1e-16_ohm_m2": 22.6, "lowest_plasma_frequency_eV": 2.35, "highest_plasma_frequency_eV": 2.7, "resistivity_times_mean_free_path_along_best_axis_1e-16_ohm_m2": 20.5, "resistivity_times_mean_free_path_along_worst_axis_1e-16_ohm_m2": 28.4}, "structure": {"cell": {"a": 3.841, "c": 14.441}, "sites": [["La", "2g", 0, 0, 0.1251], ["La", "2g", 0, 0, 0.3883], ["Zn", "1c", 0.5, 0.5, 0], ["Zn", "2h", 0.5, 0.5, 0.2485], ["Ge", "1d", 0.5, 0.5, 0.5]], "relaxed_in": "r²SCAN", "starting_structure": "a calculated one from the Alexandria database"}, "ground_state": {"method": "r²SCAN", "program": "dft", "energy_above_hull_meV_per_atom": 90, "magnetic_order": "none"}, "notes_on_the_results": {"notes": ["The plasma frequency is 2.70 eV in the ab plane and 2.35 along c, with a root mean square of 2.59. On their own k-mesh, these sums have 0.93 states per eV and atom at the Fermi level.", "The resistivity times λ is 20.5 × 10⁻¹⁶ Ω m² in the ab plane and 28.4 along c, with a harmonic mean of 22.6."]}, "run_times": {"this_property": ["r²SCAN single point with band energies, 2 runs (8 atoms, 196 k-points): 23 s (bands at 45 k-points) and 28 s (bands at 110 k-points) on 4 vCPUs (Intel Xeon).", "r²SCAN single point with band energies, 5 runs (8 atoms, 196 k-points): from 9 s to 14 s (both of those: bands at 320 k-points) on 16 vCPUs (AMD EPYC), summing to 55 s.", "BoltzTraP2, band interpolation and Boltzmann transport, 4 runs (8 atoms, 8 bands): from 3 s (45 irreducible k-points) to 7 s (637 irreducible k-points) on 4 vCPUs (AMD EPYC), summing to 19 s.", "Together these used 19 vCPU-minutes."]}}